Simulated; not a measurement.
{"formula": "MnAlGeO5", "space_group": "Pnnm", "property": "band gap", "method": {"name": "HSE06, without phonons or spin–orbit coupling", "program": "dft", "known_error": "In our tests on 44 magnetic insulators of 3d metals, HSE06 missed the measured gap, mostly an edge of absorption, by 0.7 eV on average, and was usually too wide."}, "notes": ["Excitations within a partly filled d shell can absorb light far below this gap.", "Coordinates of k are in the reciprocal axes of the conventional cell.", "The remaining notes are on the crystal's structure and ground state.", "r²SCAN+U can choose the wrong magnetic order, or give one to a crystal that really has none."], "structure": {"cell": {"a": 8.201, "b": 8.265, "c": 5.746}, "sites": [["Mn", "4e", 0, 0, 0.2439], ["Al", "4g", 0.1207, 0.364, 0], ["Ge", "4g", 0.2501, 0.7478, 0], ["O", "4g", 0.0654, 0.1408, 0], ["O", "4g", 0.0998, 0.5968, 0], ["O", "4g", 0.4345, 0.6371, 0], ["O", "8h", 0.2484, 0.8656, 0.2498]], "relaxed_in": "r²SCAN+U (U = 1.7 eV on Mn)", "starting_structure": "a guess, made by putting other elements into another crystal's structure, and relaxing or resizing it with learned potentials"}, "values": {"band_gap_eV": 3.74, "gap_type": "indirect", "valence_top_at": "Γ", "conduction_bottom_at": "zone-boundary point k = (0.5, 0.5, 0.5)", "least_direct_gap_eV": 3.92, "least_direct_gap_at": "zone-boundary point k = (0.5, 0.5, 0.5)", "sizes_of_the_largest_moments_within_atomic_spheres_μB": {"Mn": 3.3}}, "ground_state": {"method": "r²SCAN+U", "program": "dft", "energy_above_hull_meV_per_atom": 0, "band_gap_eV": 2.17, "magnetic_order": "antiferromagnetic"}, "run_times": {"this_property": ["HSE06 single point with band energies (32 atoms, 16 k-points, bands at 1 k-point, spin-polarised): 72 s on 16 vCPUs (AMD EPYC)."]}}